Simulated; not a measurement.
{"formula": "V5P3", "space_group": "P6_3/mcm", "property": "magnetic ordering temperature, exchange couplings and magnons", "method": {"name": "r²SCAN linear response, with a classical Monte Carlo", "program": "The DFT code and UppASD 6.0.2"}, "notes": ["The spins are turned slightly, with all the electrons free to relax, and the energy is mapped on E = −Σ J e·e over pairs of unit vectors, so a positive J favours parallel spins.", "The model leaves out anisotropy, which can hold a collinear order against a small gain.", "The Curie–Weiss temperature is much rougher than an ordering temperature, and can have the wrong sign where couplings compete.", "A coupling's neighbours are the number of such pairs that an atom of its first site has, on average.", "An element's sites are numbered as they come in the structure."], "caution": "Some of these results are doubtful; see the notes after them.", "values": {"curie_temperature_K": null, "mean_field_temperature_K": null, "curie_weiss_temperature_K": -104, "model_keeps_the_order": false, "magnon_bandwidth_meV": null, "mean_spins_with_what_they_induce_μB": {"V2": 0.63}, "chief_couplings": [{"pair": "V2–V2", "distance_Å": 2.97, "neighbours": 2.67, "spins": "opposed", "J_meV": -1.03}, {"pair": "V2–V2", "distance_Å": 2.97, "neighbours": 1.33, "spins": "parallel", "J_meV": -0.45}, {"pair": "V2–V2", "distance_Å": 3.06, "neighbours": 1.33, "spins": "opposed", "J_meV": -2.28}, {"pair": "V2–V2", "distance_Å": 3.06, "neighbours": 0.667, "spins": "parallel", "J_meV": -0.79}, {"pair": "V2–V2", "distance_Å": 4.15, "neighbours": 0.667, "spins": "parallel", "J_meV": -1.94}, {"pair": "V2–V2", "distance_Å": 4.15, "neighbours": 1.33, "spins": "parallel", "J_meV": -1.27}, {"pair": "V2–V2", "distance_Å": 4.27, "neighbours": 0.667, "spins": "parallel", "J_meV": 3.93}, {"pair": "V2–V2", "distance_Å": 4.27, "neighbours": 1.33, "spins": "parallel", "J_meV": 1.36}, {"pair": "V2–V2", "distance_Å": 4.54, "neighbours": 4, "spins": "67% opposed", "J_meV": {"from": -2.89, "to": -1.9}}, {"pair": "V2–V2", "distance_Å": 5.68, "neighbours": 6.67, "spins": "80% opposed", "J_meV": -0.72}, {"pair": "V2–V2", "distance_Å": 5.68, "neighbours": 1.33, "spins": "parallel", "J_meV": -0.42}, {"pair": "V2–V2", "distance_Å": 7.94, "neighbours": 0.667, "spins": "parallel", "J_meV": -1.63}, {"pair": "V2–V2", "distance_Å": 7.94, "neighbours": 1.33, "spins": "parallel", "J_meV": -0.6}]}, "structure": {"cell": {"a": 6.923, "c": 4.787}, "sites": [["V", "4d", "1/3", "2/3", 0], ["V", "6g", 0.2552, 0, 0.25], ["P", "6g", 0.6139, 0, 0.25]], "relaxed_in": "r²SCAN", "starting_structure": "a calculated one from the Materials Project"}, "ground_state": {"method": "r²SCAN", "program": "dft", "energy_above_hull_meV_per_atom": 63, "magnetic_order": "ferrimagnetic", "kind_of_order_is_decided_in_this_method": false}, "notes_on_the_results": {"notes": ["In this calculation it is a metal.", "All of one atom's couplings add up to: V2 +9.11 meV. In such a sum each counts as positive where it favours this order. The model fades them out between 12 and 24 Å, and each sum is of the faded ones, though the chief couplings are given whole. Pairs that the crystal's symmetry relates have different couplings in this order, which no Heisenberg model on a rigid lattice would give. One cause may be that the order strains the cell, so that the pairs' lengths differ from those listed by up to 0.02 Å. The couplings are therefore averaged, and then add up to: V2 +4.83 meV. In the model, parallel spins lie 17 meV per spin above this order, with the structure held.", "Cooled in UppASD, the model ends in a spiral or canted state, 4.7 meV per spin below this order. That gain is 66.2% of the cooled state's energy. In that state the V2–V2 pairs at 4.54 Å that are parallel in this order have a mean cosine of −0.50, and the V2–V2 pairs at 8.42 Å that are parallel in this order have a mean cosine of −0.22. That is for the averaged couplings. With those that were calculated, a small turn lowers this order's energy markedly, so a canted state or another order may lie lower.", "In a classical Monte Carlo (UppASD) the cooled state orders at 34 K, against 55 K in mean field. Since that state isn't the collinear order that was calculated, neither of its temperatures is given as a value. Couplings from small turns may not hold so far from the calculated order, so they suggest only that turning some spins would lower it. Moments this small change their size as they turn, which the model leaves out, so the temperatures may be wrong by a factor of two or more. In a ferrimagnet the Curie–Weiss temperature describes only the susceptibility far above the transition, and says little about the transition itself.", "The response is on a k-mesh of 539 points, with a smearing of 0.1 eV.", "A metal's distant couplings converge slowly. In our test on 142 metals of up to 16 atoms, by the force theorem, a k-mesh 1.5 times as fine, with the couplings faded out by 36 Å, changed the mean-field temperature by a median 1%. It changed those stiffnesses and magnon speeds that we would give as values by a median 3%, and one in ten by over 14%, and it reversed the order's stability against small turns in 9 of the metals.", "The remaining notes are on the crystal's structure and ground state.", "The magnetic order is undecided, since the lowest states are too close to rank with confidence. DFT often gives a metal weak moments that the real one lacks, so this one's may not be real."]}, "run_times": {"this_property": ["r²SCAN single point (16 atoms, 80 k-points, spin-polarised, light settings): 18 s on 4 vCPUs (AMD EPYC).", "r²SCAN single point with exchange couplings (16 atoms, 539 k-points, spin-polarised): 54 min on 16 vCPUs (Intel Xeon).", "UppASD, classical Heisenberg Monte Carlo temperature scan with the model's ground state (6 spins and 5,262 couplings per cell, supercells of some thousands of spins): 7.8 min on 4 vCPUs (AMD EPYC).", "Together these used 15 vCPU-hours."]}}